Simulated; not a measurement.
{"formula": "LaGaIrO6", "space_group": "P-31c", "property": "Bader charges", "method": {"name": "r²SCAN, with Bader's analysis of the density", "program": "our DFT code", "known_error": "In our tests on over 100 crystals, our DFT code's and VASP's mean charges of an element differed by 0.01 e in the median, and by about 0.3 e at most, in perchlorates, where our DFT code's match a calculation with all the electrons."}, "notes": ["A Bader charge is not an oxidation state: in a salt it's usually smaller, and in an alloy it also counts how the atoms share the space.", "Our own script averages the atoms' charges, and gives any maximum of the density on a bond between two like atoms of a non-metal or metalloid to those atoms.", "The values leave out spin–orbit coupling.", "The remaining notes are on the crystal's structure and ground state.", "The magnetic orders were compared without spin–orbit coupling, which is strong on Ir, and can change which is lowest.", "r²SCAN can choose the wrong magnetic order, or give one to a crystal that really has none."], "caution": "The crystal's structure or ground state is in some doubt; see the notes after the results.", "values": {"mean_charges_e": {"La": 2.3, "Ga": 2.0, "Ir": 2.3, "O": -1.1}, "mean_basin_volumes_Å3": {"La": 19.3, "Ga": 7.0, "Ir": 10.6, "O": 13.8}}, "structure": {"cell": {"a": 5.153, "c": 10.382}, "sites": [["La", "2b", 0, 0, 0], ["Ga", "2c", "1/3", "2/3", 0.25], ["Ir", "2d", "2/3", "1/3", 0.25], ["O", "12i", 0.0078, 0.3747, 0.6465]], "relaxed_in": "r²SCAN", "starting_structure": "a calculated one from the Alexandria database"}, "ground_state": {"method": "r²SCAN", "program": "our DFT code", "energy_above_hull_meV_per_atom": 11, "magnetic_order": "antiferromagnetic", "kind_of_order_is_decided_in_this_method": false}, "notes_on_the_results": {"notes": ["The remaining notes are on the crystal's structure and ground state.", "The magnetic order is undecided, since the states that were compared may fill their orbitals differently.", "Without a U, the gap in r²SCAN of a compound with moments on an open d shell can be several times too narrow."]}, "run_times": {"this_property": ["Our DFT code, r²SCAN single point with Bader charges (36 atoms, 90 k-points, spin-polarised): 43 s on 16 vCPUs (AMD EPYC)."]}}